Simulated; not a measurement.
{"formula": "Yb4Mg3H14", "space_group": "P-62m", "property": "shifts of the vibrations at Γ with pressure", "method": {"name": "harmonic modes at Γ, from force constants by perturbation theory in r²SCAN, in cells with 2% less and more volume, with the shape and atoms relaxed", "program": "The DFT code, with our own scripts for the modes and their slopes", "known_error": "In our tests on 14 insulators without moments, half of 62 measured slopes, all under 10 cm⁻¹ per GPa, were met within 0.4, and nine in ten within 1.1."}, "notes": ["A Grüneisen parameter is −d ln ν/d ln V, and a slope is that times the frequency over the bulk modulus, both at zero pressure and 0 K.", "A line whose frequency is imaginary or zero is given no shift.", "In our tests, two codes' Grüneisen parameters differed by up to 0.15 for lines above 170 cm⁻¹, and mostly by up to 0.4 for those from 90 to 150, and none under 90 was compared. For a line near 90 cm⁻¹ that pressure softens fast, they were −5.9 and −4.4.", "Polar modes are taken at their transverse frequencies.", "A negative frequency is an imaginary one.", "The values leave out spin–orbit coupling.", "The remaining notes are on the crystal's structure and ground state.", "r²SCAN binds trivalent Yb too weakly, by about 0.6 eV for each Yb atom beyond its usual error, and divalent YbCl₂ by 0.4, in our tests against measurement.", "r²SCAN puts ytterbium's filled 4f states too high, so the real gap may be much wider than r²SCAN's.", "With spin–orbit coupling a gap in r²SCAN is usually too narrow, so it needn't be nearer the real one than the gap without."], "caution": "Some of these results are doubtful; see the notes after them.", "values": {"highest_mode_slope_cm-1_per_GPa": null, "highest_mode_gruneisen_parameter": null, "least_gruneisen_parameter_of_modes_from_50_cm-1": null, "modes": [{"frequency_cm-1": -119, "symmetry": "A1″", "allowed_in": "neither Raman nor infrared", "gruneisen_parameter": null, "slope_cm-1_per_GPa": null, "kinetic_energy_and_motion": "H 66%, Yb 34%"}, {"frequency_cm-1": 83, "symmetry": "A2″", "allowed_in": "infrared", "gruneisen_parameter": null, "slope_cm-1_per_GPa": null, "kinetic_energy_and_motion": "Yb 95%"}, {"frequency_cm-1": 92, "symmetry": "E″", "allowed_in": "Raman", "gruneisen_parameter": null, "slope_cm-1_per_GPa": null, "kinetic_energy_and_motion": "Yb 98%"}, {"frequency_cm-1": 99, "symmetry": "E′", "allowed_in": "Raman and infrared", "gruneisen_parameter": null, "slope_cm-1_per_GPa": null, "kinetic_energy_and_motion": "Yb 94%"}, {"frequency_cm-1": 111, "symmetry": "E′", "allowed_in": "Raman and infrared", "gruneisen_parameter": null, "slope_cm-1_per_GPa": null, "kinetic_energy_and_motion": "Yb 100%"}, {"frequency_cm-1": 127, "symmetry": "A1″", "allowed_in": "neither Raman nor infrared", "gruneisen_parameter": null, "slope_cm-1_per_GPa": null, "kinetic_energy_and_motion": "Yb 66%, H 34%"}, {"frequency_cm-1": 133, "symmetry": "A1′", "allowed_in": "Raman", "gruneisen_parameter": null, "slope_cm-1_per_GPa": null, "kinetic_energy_and_motion": "Yb 77%, Mg 23%"}, {"frequency_cm-1": 161, "symmetry": "E′", "allowed_in": "Raman and infrared", "gruneisen_parameter": null, "slope_cm-1_per_GPa": null, "kinetic_energy_and_motion": "Mg 82%, Yb 16%"}, {"frequency_cm-1": 175, "symmetry": "A1′", "allowed_in": "Raman", "gruneisen_parameter": null, "slope_cm-1_per_GPa": null, "kinetic_energy_and_motion": "Mg 77%, Yb 23%"}, {"frequency_cm-1": 185, "symmetry": "A2″", "allowed_in": "infrared", "gruneisen_parameter": null, "slope_cm-1_per_GPa": null, "kinetic_energy_and_motion": "Mg 72%"}, {"frequency_cm-1": 230, "symmetry": "E″", "allowed_in": "Raman", "gruneisen_parameter": null, "slope_cm-1_per_GPa": null, "kinetic_energy_and_motion": "Mg 96%"}, {"frequency_cm-1": 249, "symmetry": "E′", "allowed_in": "Raman and infrared", "gruneisen_parameter": null, "slope_cm-1_per_GPa": null, "kinetic_energy_and_motion": "Mg 96%"}, {"frequency_cm-1": 354, "symmetry": "A2′", "allowed_in": "neither Raman nor infrared", "gruneisen_parameter": null, "slope_cm-1_per_GPa": null, "kinetic_energy_and_motion": "Mg 88%"}, {"frequency_cm-1": 422, "symmetry": "A2″", "allowed_in": "infrared", "gruneisen_parameter": null, "slope_cm-1_per_GPa": null, "kinetic_energy_and_motion": "H 86%"}, {"frequency_cm-1": 578, "symmetry": "A2′", "allowed_in": "neither Raman nor infrared", "gruneisen_parameter": null, "slope_cm-1_per_GPa": null, "kinetic_energy_and_motion": "H 92%"}, {"frequency_cm-1": 626, "symmetry": "E′", "allowed_in": "Raman and infrared", "gruneisen_parameter": null, "slope_cm-1_per_GPa": null, "kinetic_energy_and_motion": "H 97%"}, {"frequency_cm-1": 699, "symmetry": "E″", "allowed_in": "Raman", "gruneisen_parameter": null, "slope_cm-1_per_GPa": null, "kinetic_energy_and_motion": "H 100%"}, {"frequency_cm-1": 761, "symmetry": "E′", "allowed_in": "Raman and infrared", "gruneisen_parameter": null, "slope_cm-1_per_GPa": null, "kinetic_energy_and_motion": "H 100%"}, {"frequency_cm-1": 793, "symmetry": "E″", "allowed_in": "Raman", "gruneisen_parameter": null, "slope_cm-1_per_GPa": null, "kinetic_energy_and_motion": "H 100%"}, {"frequency_cm-1": 815, "symmetry": "E′", "allowed_in": "Raman and infrared", "gruneisen_parameter": null, "slope_cm-1_per_GPa": null, "kinetic_energy_and_motion": "H 99%"}, {"frequency_cm-1": 817, "symmetry": "A1′", "allowed_in": "Raman", "gruneisen_parameter": null, "slope_cm-1_per_GPa": null, "kinetic_energy_and_motion": "H 100%"}, {"frequency_cm-1": 820, "symmetry": "A2″", "allowed_in": "infrared", "gruneisen_parameter": null, "slope_cm-1_per_GPa": null, "kinetic_energy_and_motion": "H 100%"}, {"frequency_cm-1": 831, "symmetry": "A2′", "allowed_in": "neither Raman nor infrared", "gruneisen_parameter": null, "slope_cm-1_per_GPa": null, "kinetic_energy_and_motion": "H 97%"}, {"frequency_cm-1": 860, "symmetry": "A1″", "allowed_in": "neither Raman nor infrared", "gruneisen_parameter": null, "slope_cm-1_per_GPa": null, "kinetic_energy_and_motion": "H 100%"}, {"frequency_cm-1": 900, "symmetry": "A2″", "allowed_in": "infrared", "gruneisen_parameter": null, "slope_cm-1_per_GPa": null, "kinetic_energy_and_motion": "H 99%"}, {"frequency_cm-1": 940, "symmetry": "E″", "allowed_in": "Raman", "gruneisen_parameter": null, "slope_cm-1_per_GPa": null, "kinetic_energy_and_motion": "H 100%"}, {"frequency_cm-1": 965, "symmetry": "E′", "allowed_in": "Raman and infrared", "gruneisen_parameter": null, "slope_cm-1_per_GPa": null, "kinetic_energy_and_motion": "H 100%"}, {"frequency_cm-1": 982, "symmetry": "A2′", "allowed_in": "neither Raman nor infrared", "gruneisen_parameter": null, "slope_cm-1_per_GPa": null, "kinetic_energy_and_motion": "H 100%"}, {"frequency_cm-1": 1003, "symmetry": "A2″", "allowed_in": "infrared", "gruneisen_parameter": null, "slope_cm-1_per_GPa": null, "kinetic_energy_and_motion": "H 99%"}, {"frequency_cm-1": 1011, "symmetry": "E″", "allowed_in": "Raman", "gruneisen_parameter": null, "slope_cm-1_per_GPa": null, "kinetic_energy_and_motion": "H 100%"}, {"frequency_cm-1": 1037, "symmetry": "E′", "allowed_in": "Raman and infrared", "gruneisen_parameter": null, "slope_cm-1_per_GPa": null, "kinetic_energy_and_motion": "H 100%"}, {"frequency_cm-1": 1046, "symmetry": "E′", "allowed_in": "Raman and infrared", "gruneisen_parameter": null, "slope_cm-1_per_GPa": null, "kinetic_energy_and_motion": "H 100%; stretches Mg–H"}, {"frequency_cm-1": 1085, "symmetry": "A1′", "allowed_in": "Raman", "gruneisen_parameter": null, "slope_cm-1_per_GPa": null, "kinetic_energy_and_motion": "H 100%"}, {"frequency_cm-1": 1116, "symmetry": "E″", "allowed_in": "Raman", "gruneisen_parameter": null, "slope_cm-1_per_GPa": null, "kinetic_energy_and_motion": "H 98%; stretches Mg–H"}, {"frequency_cm-1": 1144, "symmetry": "A2″", "allowed_in": "infrared", "gruneisen_parameter": null, "slope_cm-1_per_GPa": null, "kinetic_energy_and_motion": "H 99%; stretches Mg–H"}, {"frequency_cm-1": 1159, "symmetry": "E′", "allowed_in": "Raman and infrared", "gruneisen_parameter": null, "slope_cm-1_per_GPa": null, "kinetic_energy_and_motion": "H 100%; stretches Mg–H"}, {"frequency_cm-1": 1178, "symmetry": "A1′", "allowed_in": "Raman", "gruneisen_parameter": null, "slope_cm-1_per_GPa": null, "kinetic_energy_and_motion": "H 100%; stretches Mg–H"}, {"frequency_cm-1": 1213, "symmetry": "A1′", "allowed_in": "Raman", "gruneisen_parameter": null, "slope_cm-1_per_GPa": null, "kinetic_energy_and_motion": "H 100%; stretches Mg–H"}, {"frequency_cm-1": 1544, "symmetry": "E′", "allowed_in": "Raman and infrared", "gruneisen_parameter": null, "slope_cm-1_per_GPa": null, "kinetic_energy_and_motion": "H 99%; stretches Mg–H"}, {"frequency_cm-1": 1568, "symmetry": "E′", "allowed_in": "Raman and infrared", "gruneisen_parameter": null, "slope_cm-1_per_GPa": null, "kinetic_energy_and_motion": "H 98%; stretches Mg–H"}], "bulk_modulus_GPa": 57, "percent_change_of_axes_for_1_percent_of_volume": {"a": 0.31, "c": 0.38}}, "structure": {"cell": {"a": 6.115, "c": 6.712}, "sites": [["Yb", "2c", "1/3", "2/3", 0], ["Yb", "2e", 0, 0, 0.2339], ["Mg", "3g", 0.4383, 0, 0.5], ["H", "2d", "1/3", "2/3", 0.5], ["H", "3f", 0.7367, 0, 0], ["H", "3g", 0.7739, 0, 0.5], ["H", "6i", 0.382, 0, 0.2163]], "relaxed_in": "r²SCAN", "starting_structure": "a calculated one from the Materials Project"}, "ground_state": {"method": "r²SCAN", "program": "dft", "energy_above_hull_meV_per_atom": 14, "magnetic_order": "none"}, "notes_on_the_results": {"notes": ["An imaginary frequency means that in r²SCAN the crystal would distort along that vibration. Moving the atoms along the vibration at 119i cm⁻¹ would lower the space group to P321.", "No shift counts as a value, since the structure is unstable as calculated.", "Its harmonic spectrum, by frozen waves, has a mode of 119i cm⁻¹ at Γ, so the crystal may distort at 0 K, and all of this is for the undistorted structure."]}, "run_times": {"this_property": ["r²SCAN relaxation in a fixed cell, 5 runs (21 atoms, 6×6×6 k-mesh): from 10 s (1 step) to 18 s (4 steps) on 16 vCPUs (AMD EPYC), summing to 69 s.", "r²SCAN DFPT Γ-point phonons with their ground state, 3 runs (21 atoms, 6×6×6 k-mesh): 7.9 to 21 min each on 16 vCPUs, summing to 45 min.", "Together these used 12 vCPU-hours."]}}